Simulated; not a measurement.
{"formula": "NbCuZn", "space_group": "I4mm", "property": "Bader charges", "method": {"name": "r²SCAN, with Bader's analysis of the density", "program": "our DFT code", "known_error": "In our tests on over 100 crystals, our DFT code's and VASP's mean charges of an element differed by 0.01 e in the median, and by about 0.3 e at most, in perchlorates, where our DFT code's match a calculation with all the electrons."}, "notes": ["A Bader charge is not an oxidation state: in a salt it's usually smaller, and in an alloy it also counts how the atoms share the space.", "Our own script averages the atoms' charges, and gives any maximum of the density on a bond between two like atoms of a non-metal or metalloid to those atoms.", "Electrons between the atoms, as in an electride, count as an atom's unless the density has a maximum there."], "values": {"mean_charges_e": {"Nb": 0.67, "Cu": -0.46, "Zn": -0.2}, "mean_basin_volumes_Å3": {"Nb": 15.6, "Cu": 13.8, "Zn": 13.7}}, "structure": {"cell": {"a": 2.806, "c": 10.944}, "sites": [["Nb", "2a", 0, 0, 0], ["Cu", "2a", 0, 0, 0.3245], ["Zn", "2a", 0, 0, 0.6823]], "relaxed_in": "r²SCAN", "starting_structure": "a calculated one from the Alexandria database"}, "ground_state": {"method": "r²SCAN", "program": "our DFT code", "energy_above_hull_meV_per_atom": 59, "magnetic_order": "none"}, "run_times": {"this_property": ["Our DFT code, r²SCAN single point with Bader charges (3 atoms, 5,400 k-points): 22 s on 4 vCPUs (AMD EPYC)."]}}